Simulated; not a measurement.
{"formula": "Mn2Ir", "space_group": "Pnma", "property": "plasma frequency and Fermi velocity", "method": {"name": "r²SCAN", "program": "The DFT code and BoltzTraP2 26.3.1", "known_error": "In our tests on 28 metals, its plasma frequencies missed the measured ones by 13% in the median and were mostly too high, most of all in the magnets Fe and FeSn, at 1.7 and 2.6 times the measured."}, "notes": ["BoltzTraP2 interpolated the bands from 210 irreducible k-points. The sums over the Fermi surface are at 300 K, without spin–orbit coupling. The plasma frequency is Drude's, unscreened. All electrons are taken to have one mean free path λ, which isn't calculated. Correlations that make electrons heavier are left out.", "These are the figures of the magnetic order that is given, and can change much with that order.", "The remaining notes are on the crystal's structure and ground state.", "r²SCAN can give a metal moments that are too large, or that the real one lacks, and can choose the wrong order.", "r²SCAN's large moments on Mn made several metals' volumes over 5% too large in our tests."], "caution": "The crystal's structure or ground state is in some doubt; see the notes after the results.", "structure": {"cell": {"a": 5.397, "b": 3.81, "c": 8.087}, "sites": [["Mn", "4c", 0.1163, 0.25, 0.2404], ["Mn", "4c", 0.1332, 0.25, 0.5831], ["Ir", "4c", 0.1322, 0.25, 0.9134]], "relaxed_in": "r²SCAN", "starting_structure": "a calculated one from the Alexandria database"}, "values": {"plasma_frequency_eV": 2.99, "rms_fermi_velocity_1e5_m_per_s": 3.26, "resistivity_times_mean_free_path_1e-16_ohm_m2": 18.8, "lowest_plasma_frequency_eV": 2.3, "highest_plasma_frequency_eV": 3.81, "resistivity_times_mean_free_path_along_best_axis_1e-16_ohm_m2": 12.1, "resistivity_times_mean_free_path_along_worst_axis_1e-16_ohm_m2": 29.4}, "ground_state": {"method": "r²SCAN", "program": "dft", "energy_above_hull_meV_per_atom": 14, "magnetic_order": "antiferromagnetic"}, "notes_on_the_results": {"notes": ["The plasma frequency is 3.81 eV along b, 2.65 along a and 2.30 along c, with a root mean square of 2.99. On their own k-mesh, these sums have 0.45 states per eV and atom at the Fermi level.", "The resistivity times λ is 12.1 × 10⁻¹⁶ Ω m² along b, 23.4 along a and 29.4 along c, with a harmonic mean of 18.8.", "The remaining notes are on the crystal's structure and ground state.", "The crystal lies 14 meV per atom above another structure of this formula, one from our own calculations in space group Cmmm."]}, "run_times": {"this_property": ["r²SCAN single point with band energies, 3 runs (12 atoms, 528 k-points, spin-polarised): from 43 s (bands at 90 k-points) to 83 s (bands at 320 k-points) on 16 vCPUs (AMD EPYC), summing to 3.1 min.", "BoltzTraP2, band interpolation and Boltzmann transport, 2 runs (12 atoms, 16 bands): 4 s (90 irreducible k-points) and 4 s (210 irreducible k-points) on 4 vCPUs (Intel Xeon).", "Together these used 50 vCPU-minutes."]}}